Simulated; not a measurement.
{"material": "amorphous W₆₄Nb₃₆", "nominal_atomic_percent": {"Nb": 36.0, "W": 64.0}, "how_its_cells_were_made": "The learned potential PET-MAD-S 1.6 cooled 6 melts of about 100 atoms (starting temperature 2900 to 3300 K) at 24 to 230 K/ps, with its pressure corrected to DFT's, to 45% of their starting temperature, and then to 300 K in a few ps. VASP, in r²SCAN at one k-point, without spin, then relaxed each glass's atoms and volume at 0 K. So fast a quench leaves more disorder than a real glass has, and the composition may really crystallise or unmix.", "cells": 6, "density": {"method": "The volume that VASP's r²SCAN gave after the learned potential's quench.", "known_error": "Against 31 measured amorphous metals it was 3% high on average, and its root-mean-square error in a change was 9%.", "g_per_cm3": 14.6}, "resistivity": {"method": "Calculated by the Kubo–Greenwood formula, in r²SCAN without spin, by our plane-wave PAW DFT code, at 500 eV on a shifted 3×3×3 mesh. The formula's delta function is broadened to a half-width of 0.1 eV at 1/e of its height. The cells' conductivities are averaged over the axes and then over the cells. The structure is VASP's relaxed one, with no thermal motion, so the temperature enters only by the Fermi function. Spin–orbit coupling, localisation beyond the cell, and a real sample's impurities, voids and surfaces are left out.", "known_error": "It narrowly missed our bar on 93 measured amorphous metals with under 40% of Mn, Fe and Co. It was about 10% low on average, and the root-mean-square error of the logarithm was 26% (32% among films), against 53% for one constant. By a split made afterwards, the 71 that are based on transition metals give 21% against 28%, with 83% of clearly different pairs in the right order, where our bar is 85%. All ten that measure over 300 µΩ cm came out at 0.4 to 0.7 of that. Only one of the 93 held nitrogen, and none was a boride or phosphide of an early transition metal.", "numerical_tests": "In tests on other cells, a 4×4×4 mesh moved seven resistivities by −2 to +7%. In PBEsol, 200 atoms moved three glasses' by about 1%, and raised a better conductor's by 19%. Our own sum on VASP's matrix elements agreed within 3% in three cells, in r²SCAN and PBEsol.", "cautions": ["Some of these results are doubtful; see the notes after them."], "at_300_k_microohm_cm": 121.0, "its_standard_error_over_the_cells": 2.0, "by_cell_microohm_cm": {"1": 114.0, "2": 125.0, "3": 125.0, "4": 126.0, "5": 121.0, "6": 117.0}, "at_other_broadenings_microohm_cm": {"0.05 eV": 123.0, "0.2 eV": 121.0, "0.4 eV": 119.0}, "notes_on_the_results": {"cautions": ["In cell 1, Bragg reflections are stronger than in most of our glasses, and such partial order can lower the resistivity.", "Among the checked alloys that were calculated at 100 to 200 µΩ cm, one constant did as well as this method (22%), so a small difference from another such alloy may not be real."]}}, "thermal_conductivity": {"method": "The electrons' part is from the same Kubo–Greenwood sums, in r²SCAN without spin, by our plane-wave PAW DFT code. The vibrations' part is by the harmonic theory of Allen and Feldman, in r²SCAN without spin, by our plane-wave PAW DFT code. That relaxed the atoms of cells 1 and 2 again, and found the force constants by perturbation theory, at 500 eV and Γ with the levels smeared by 0.2 eV. They were interpolated to 4×4×4 wavevectors, and the theory's delta function was given a standard deviation of 0.47 to 0.48 meV. The structure is frozen at every temperature. Anharmonicity and the long free paths of sound waves are left out.", "known_error": "It failed our check on 17 totals from laboratories, with a root-mean-square error of the logarithm of 44%, against 42% for a guess from one resistivity for all. Without one paper's three Fe–Sn films, whose values are indirect, those are 27 and 39%. By a split made afterwards, the seven non-magnetic ones, all bulk glasses of Zr or Pd, give 9 and 15%, but are too few to judge by. The electrons' part has the resistivity's error. In five non-magnetic glasses the vibrations' part was 0.4 to 0.8 of what the measured total leaves after the Wiedemann–Franz law. Only room temperature was compared.", "total_at_300_k_w_per_m_k": 6.61, "electrons_part_at_300_k_w_per_m_k": 6.02, "their_lorenz_number_v2_per_k2": 2.43e-08, "vibrations_part_at_300_k_w_per_m_k": 0.6, "total_by_temperature_w_per_m_k": {"100 K": 2.5, "150 K": 3.57, "200 K": 4.6, "250 K": 5.61, "300 K": 6.61, "400 K": 8.61, "500 K": 10.6, "600 K": 12.7}}, "thermopower": {"method": "The same Kubo–Greenwood sums, in r²SCAN without spin, by our plane-wave PAW DFT code.", "known_error": "It isn't converged in the mesh or the broadening, and halving or doubling that flipped its sign in about a third of 270 alloys. In three papers' nine glasses, eight of them based on Ca or Ga, its sign was right, and its root-mean-square error was 4 µV/K, against 6 for guessing zero. It didn't follow their changes with composition.", "at_300_k_microvolt_per_k": -0.7, "its_standard_error_over_the_cells": 1.0, "at_other_broadenings_microvolt_per_k": {"0.05 eV": -2.7, "0.2 eV": 0.6}}, "density_of_states": {"method": "Our sums over the same levels, in r²SCAN without spin, by our plane-wave PAW DFT code, each broadened by exp(−x²/s²) with s = 0.15 eV, and counting both spins.", "known_error": "It wasn't checked against measurements. A measured Sommerfeld coefficient is larger than the bare one, by the electrons' coupling to vibrations and spins.", "at_the_fermi_level_per_ev_and_atom": 0.78, "bare_sommerfeld_coefficient_mj_per_k2_and_mole_of_atoms": 1.8, "by_depth_below_the_fermi_level_per_ev_and_atom": {"0.5 eV": 0.92, "1 eV": 1.04, "1.5 eV": 1.16, "2 eV": 1.28, "2.5 eV": 1.32, "3 eV": 1.13, "3.5 eV": 0.81, "4 eV": 0.82, "4.5 eV": 0.81, "5 eV": 0.69, "5.5 eV": 0.34, "6 eV": 0.16, "6.5 eV": 0.14, "7 eV": 0.09, "7.5 eV": 0.08, "8 eV": 0.05}}, "thermodynamics": {"method": "Our harmonic sums over the modes of cells 1 and 2, in r²SCAN without spin, by our plane-wave PAW DFT code, at constant volume and with no part for electrons or spins.", "known_error": "They weren't checked against measurements. They leave out anharmonicity, expansion, the glass transition and the configurational entropy.", "heat_capacity_j_per_g_k": {"100 K": 0.115, "150 K": 0.139, "200 K": 0.149, "250 K": 0.155, "300 K": 0.158, "400 K": 0.161, "500 K": 0.162, "600 K": 0.163}, "vibrational_entropy_at_300_k_j_per_k_and_mole_of_atoms": 36.7, "zero_point_energy_mev_per_atom": 27.1}, "notes_on_the_results": {"remarks": ["5 of the 6 melts showed Bragg peaks at first, and ended amorphous only when cooled again, faster."]}, "run_times": ["r²SCAN ground state and Kubo–Greenwood sums in our DFT code, 6 runs (100 atoms): 309 to 392 s each on 16 vCPUs (AMD EPYC).", "r²SCAN relaxation, perturbation theory and Allen–Feldman sums in our DFT code, 2 runs (100 atoms): 853 to 871 s each on 16 vCPUs (AMD EPYC)."]}